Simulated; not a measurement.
{"material": "amorphous Ge₁₈Sn₁₃Sb₆Se₆₃", "nominal_atomic_percent": {"Ge": 18.0, "Sb": 6.0, "Se": 63.0, "Sn": 13.0}, "how_its_cells_were_made": "A learned potential (a NEP) cooled 6 melts of about 100 atoms (starting temperature 1200 K) at 0.7 K/ps, under 0.3 GPa, and another, PET-MAD, annealed them. VASP, in r²SCAN+rVV10 without spin, then relaxed each glass's atoms and volume at 0 K. The melts were cooled under a load, which was chosen to bring six trial glasses near their measured densities. So fast a quench leaves more disorder than a real glass has, and the composition may really crystallise or unmix.", "cell": "Number 6 of 6. One cell's values scatter about the glass's.", "atoms_in_the_cell": {"Ge": 18, "Sb": 6, "Se": 63, "Sn": 13}, "structure": {"method": "A learned potential's quench, last relaxed in r²SCAN+rVV10 by our DFT code.", "cubic_cell_side_angstrom": 14.398, "positions_angstrom": {"Ge": [[10.29, 10.95, 4.34], [7.52, 14.1, 1.33], [11.77, 14.01, 5.6], [0.61, 4.71, 6.32], [0.04, 8.67, 9.88], [1.59, 11.89, 8.77], [7.98, 7.2, 7.78], [11.54, 5.73, 0.6], [12.11, 10.85, 11.15], [6.01, 7.88, 10.68], [1.26, 0.77, 0.64], [6.37, 3.17, 1.93], [13.25, 2.93, 13.24], [8.4, 10.61, 1.86], [6.23, 0.94, 10.91], [10.57, 2.82, 6.87], [8.91, 1.43, 4.12], [1.41, 9.39, 1.57]], "Sb": [[1.48, 13.02, 3.13], [5.5, 11.67, 10.19], [4.9, 1.91, 7.36], [9.08, 2.36, 13.48], [0.64, 6.32, 0.41], [12.31, 9.17, 1.99]], "Se": [[6.02, 4.08, 8.41], [8.08, 6.84, 10.23], [4.76, 6.4, 12.03], [5.77, 5.01, 0.64], [8.5, 12.55, 10.09], [10.42, 11.89, 2.14], [14.22, 0.75, 13.12], [3.29, 9.88, 3.02], [2.19, 8.28, 14.03], [5.28, 3.14, 4.02], [2.41, 2.82, 0.79], [1.84, 7.13, 10.09], [0.24, 3.23, 4.52], [3.0, 0.49, 4.36], [12.01, 1.04, 7.51], [11.6, 12.55, 12.67], [9.93, 12.53, 6.08], [12.78, 3.69, 1.05], [8.74, 8.88, 0.34], [9.6, 0.0, 0.21], [2.83, 12.64, 6.96], [6.19, 9.89, 12.0], [8.5, 1.63, 11.0], [6.0, 1.29, 0.45], [0.59, 4.28, 12.23], [7.44, 14.06, 3.69], [0.07, 7.72, 2.71], [2.87, 11.51, 10.8], [5.89, 7.28, 4.94], [11.19, 0.92, 3.69], [12.82, 7.24, 13.7], [11.26, 4.07, 4.99], [4.84, 8.43, 8.67], [12.0, 11.7, 8.92], [11.3, 2.79, 11.96], [5.62, 13.42, 12.18], [2.39, 9.16, 5.06], [4.78, 2.62, 11.81], [13.77, 12.85, 5.43], [14.21, 10.01, 11.81], [6.6, 11.93, 0.98], [2.81, 5.65, 2.66], [12.52, 7.2, 9.81], [10.1, 8.15, 6.98], [8.2, 9.82, 4.11], [9.45, 5.59, 13.99], [0.22, 13.62, 9.62], [14.22, 11.08, 1.25], [0.53, 9.93, 7.92], [2.71, 13.34, 0.72], [8.47, 1.8, 6.42], [6.27, 0.17, 8.66], [12.23, 9.67, 4.59], [8.68, 3.26, 2.59], [2.86, 1.76, 8.89], [14.28, 3.55, 8.28], [13.91, 6.8, 6.27], [2.92, 5.08, 6.69], [10.29, 9.31, 11.21], [6.89, 9.41, 7.84], [14.15, 0.4, 2.4], [11.18, 6.56, 2.77], [10.48, 4.43, 8.58]], "Sn": [[8.92, 11.36, 12.58], [2.65, 3.02, 3.38], [9.57, 10.49, 8.76], [3.69, 4.29, 9.87], [14.34, 5.42, 10.0], [6.69, 4.58, 12.51], [10.88, 13.95, 10.32], [8.43, 6.69, 1.93], [3.45, 6.78, 4.81], [1.12, 0.38, 6.56], [7.1, 5.15, 5.98], [2.34, 14.31, 11.18], [11.48, 5.99, 6.72]]}}, "density": {"method": "The volume that VASP's r²SCAN+rVV10 gave after the learned potential's quench.", "known_error": "It was about 4% under the measured density in 32 chalcogenide glasses and films.", "g_per_cm3": 4.76}, "thermal_conductivity": {"method": "Calculated by the harmonic theory of Allen and Feldman, in r²SCAN+rVV10 without spin, by our plane-wave PAW DFT code. That relaxed the cell's atoms again at its volume, to 0.003 eV/Å, and found its force constants by perturbation theory, at 300 eV and Γ. They were interpolated to 4×4×4 wavevectors, with the long-ranged forces of the Born charges. A mode's diffusivity sums its couplings to the others by the heat flux, and we gave that sum's delta function a Gaussian's standard deviation of 0.38 meV, which is four spacings of the lower half of the modes. The modes have Bose–Einstein statistics, and the structure is frozen at every temperature. Anharmonicity, the long free paths of sound waves, any electrons' heat and a film's interfaces are left out.", "known_error": "It usually reads low, and it failed its check on changes. For about 35 chalcogenide glasses and films at room temperature, it gave a median of about 0.75 of the measured value, and 0.6 to 1.15 for eight in ten. Most bulk selenides read about 0.7, as did Ge₂Sb₂Te₅, the best-measured film, while one laboratory's films and two Te-rich glasses mostly read high. It followed the changes among bulk Ge–Ga–Se glasses, but among like tellurides it did worse than assuming none. Other temperatures are unchecked, and many such glasses soften or crystallise below 600 K.", "at_300_k_w_per_m_k": 0.152, "along_x_y_and_z_at_300_k_w_per_m_k": [0.139, 0.19, 0.126], "by_temperature_w_per_m_k": {"100 K": 0.136, "150 K": 0.145, "200 K": 0.149, "250 K": 0.151, "300 K": 0.152, "400 K": 0.153, "500 K": 0.154, "600 K": 0.154}}, "dielectric_response": {"method": "Perturbation theory in r²SCAN+rVV10 by our DFT code, on one shifted k-point, with the ions' part from the harmonic modes at Γ. One soft mode can dominate that part in a cell.", "known_error": "These weren't checked against measurements, and defect levels in a quenched cell's gap can inflate them. In 99 chalcogenide cells the electronic constant was a median 6% above that of a method in VASP, and the static one 9%.", "electronic_dielectric_constant": 8.19, "static_dielectric_constant": 15.7, "mean_born_charges_e": {"Ge": 2.46, "Sb": 3.35, "Se": -1.62, "Sn": 2.91}}, "run_times": ["r²SCAN+rVV10 relaxation, perturbation theory with a field and Allen–Feldman sums in our DFT code (100 atoms): 1,036 s on 16 vCPUs (AMD EPYC)."]}